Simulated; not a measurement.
{"formula": "Nb2CSeS", "space_group": "P3m1", "property": "band gap", "method": {"name": "HSE06, without phonons or spin–orbit coupling", "program": "dft", "known_error": "In our tests HSE06 closed several narrow gaps, of up to 0.3 eV, and an optical one of 0.75 eV. A zero can also be false where the real crystal has a lower symmetry."}, "notes": ["The calculation keeps the crystal's symmetry, so it could miss a gap that needs orbitals or charges to order, or atoms to pair."], "structure": {"cell": {"a": 3.299, "c": 8.863}, "sites": [["Nb", "1a", 0, 0, 0], ["Nb", "1b", "1/3", "2/3", 0.2653], ["C", "1c", "2/3", "1/3", 0.1352], ["Se", "1a", 0, 0, 0.4689], ["S", "1b", "1/3", "2/3", 0.8184]], "relaxed_in": "r²SCAN+rVV10", "starting_structure": "a calculated one from the Open Quantum Materials Database"}, "values": {"band_gap_eV": 0.0}, "ground_state": {"method": "r²SCAN+rVV10", "program": "dft", "energy_above_hull_meV_per_atom": 21, "band_gap_eV": 0.0, "magnetic_order": "none"}, "run_times": {"this_property": ["HSE06 single point with band energies (5 atoms, 192 k-points, bands at 8 k-points): 66 s on 16 vCPUs (AMD EPYC).", "HSE06 single point (5 atoms, 192 k-points): 15 s on 16 vCPUs (AMD EPYC).", "Together these used 22 vCPU-minutes."]}}